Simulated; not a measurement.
{"formula": "Co6ZnAs4", "space_group": "P-6m2", "property": "plasma frequency and Fermi velocity", "method": {"name": "r²SCAN", "program": "The DFT code and BoltzTraP2 26.3.1", "known_error": "In our tests on 28 metals, its plasma frequencies missed the measured ones by 13% in the median and were mostly too high, most of all in the magnets Fe and FeSn, at 1.7 and 2.6 times the measured."}, "notes": ["BoltzTraP2 interpolated the bands from 140 irreducible k-points. The sums over the Fermi surface are at 300 K, without spin–orbit coupling. The plasma frequency is Drude's, unscreened. All electrons are taken to have one mean free path λ, which isn't calculated. Correlations that make electrons heavier are left out.", "These are the figures of the magnetic order that is given, and can change much with that order.", "The remaining notes are on the crystal's structure and ground state.", "r²SCAN puts the magnetic metals Cr, Fe and Co too low in energy beside many of their compounds, so one that has been made can seem unstable, most of all where that element is among its competing phases.", "r²SCAN can give a metal moments that are too large, or that the real one lacks, and can choose the wrong order."], "caution": "The crystal's structure or ground state is in some doubt; see the notes after the results.", "values": {"plasma_frequency_eV": 2.74, "rms_fermi_velocity_1e5_m_per_s": 3.05, "resistivity_times_mean_free_path_1e-16_ohm_m2": 22.3, "lowest_plasma_frequency_eV": 2.52, "highest_plasma_frequency_eV": 3.13, "resistivity_times_mean_free_path_along_best_axis_1e-16_ohm_m2": 16.3, "resistivity_times_mean_free_path_along_worst_axis_1e-16_ohm_m2": 27.3, "spin_polarisation_of_current_percent": 64}, "structure": {"cell": {"a": 6.849, "c": 3.415}, "sites": [["Co", "3j", 0.5358, 0.4642, 0], ["Co", "3k", 0.1973, 0.8027, 0.5], ["Zn", "1a", 0, 0, 0], ["As", "1c", "1/3", "2/3", 0], ["As", "3k", 0.817, 0.183, 0.5]], "relaxed_in": "r²SCAN", "starting_structure": "a calculated one from the Alexandria database"}, "ground_state": {"method": "r²SCAN", "program": "dft", "energy_above_hull_meV_per_atom": 116, "magnetic_order": "ferromagnetic", "kind_of_order_is_decided_in_this_method": false}, "notes_on_the_results": {"notes": ["The plasma frequency is 2.52 eV in the ab plane and 3.13 along c, with a root mean square of 2.74.", "The resistivity times λ is 27.3 × 10⁻¹⁶ Ω m² in the ab plane and 16.3 along c, with a harmonic mean of 22.3.", "The mean plasma frequency is 2.48 eV for the majority spin and 1.17 eV for the minority spin, which add in squares. In these sums the two spins have 0.23 and 0.16 states per eV and atom, with root-mean-square velocities of 3.62 and 2.01 × 10⁵ m/s. With one relaxation time, the current's spin polarisation is 64%, in favour of the majority spin.", "The remaining notes are on the crystal's structure and ground state.", "The magnetic order is undecided, since the lowest states are too close to rank with confidence."]}, "run_times": {"this_property": ["r²SCAN single point with band energies, 3 runs (11 atoms, 1,024 k-points, spin-polarised): from 22 s (bands at 140 k-points) to 53 s (bands at 320 k-points) on 16 vCPUs (AMD EPYC), summing to 99 s.", "BoltzTraP2, band interpolation and Boltzmann transport, 2 runs (11 atoms, 12 bands): 6 s (64 irreducible k-points) and 6 s (140 irreducible k-points) on 4 vCPUs (Intel Xeon).", "Together these used 27 vCPU-minutes."]}}